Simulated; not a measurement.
{"material": "amorphous SiO₂/largely crystalline HfO₂ with an oxide layer of 75% Ce and 25% Al", "family": "dipole layers between amorphous silica and largely crystalline hafnia", "design": {"dopant": "Al", "codopant": "Ce", "share": 75}, "added_cations_1e14_per_cm2": {"Al": 1.81, "Ce": 5.44}, "method": "Learned potentials made this structure. NEP89 quenched the two films, and PET-MAD relaxed them, and then, with every mass set to 25 u, melted the middle of the stack at 5000 K, held it at 3200 K for 4.5 ps, cooled it to 1400 K in 9 ps and then to 100 K, and relaxed it. r²SCAN at 500 eV (PAW, Γ point, dipole correction) then relaxed it for up to 12 steps, towards 0.12 eV/Å. Atoms tagged 0 stayed where the potentials put them, and those tagged 2 moved as one body. The undoped stacks' and crystalline oxides' values were calculated beforehand in the DFT code, with the same PAW files. A threshold shift is the vacuum step of a blank, which is the same stack with a layer of HfO₂, less this stack's.", "check_against_measurements": "This method missed its check: for six elements, differences between mean shifts were 0.32 V off, where 0.25 was allowed and predicting no change gives 0.44. That supports a large change's direction, and not its size. The other quantities are unchecked. Measured with Al alone, in other stacks: +40 mV for each 10¹⁴/cm² (Suarez-Segovia et al., IEEE Electron Device Letters), and +0.12 V for 0.56 nm of its oxide (Zheng et al., IEEE Transactions on Electron Devices, 2022). No measured shift was compared for Ce.", "limits": "There is no silicon channel, gate metal or fixed charge, and the layer was put at the interface by hand. The potentials have no explicit long-range electrostatics. PET-MAD's energies favour large dipoles more than r²SCAN's do, so it probably exaggerates differences between layers. The slab's free faces can set its gap. The melt's height is fixed by an assumed volume for each oxide, which the added thickness mostly repeats.", "note": "This is one small glass. Its step scatters from glass to glass by 0.6 to 1.2 V, depending on the layer, so only the mean of many is a prediction. A state's shares are as the DFT code divides it among the atoms, and another division would give other shares.", "zero_of_the_shifts": "The blank only adds HfO₂ to HfO₂, which should shift nothing, yet its vacuum step lies 0.26 ± 0.05 V from that of the stack with no layer, for an unknown cause. So the zero of these shifts is unsure by about that much, and those from the blank were mostly more negative than the measured ones.", "threshold_shift_of_all_cells_V": {"mean": -0.369, "standard_error": 0.062, "cells": 121, "mean_from_the_stack_with_no_layer": -0.102}, "r2SCAN": {"vacuum_step_hafnia_less_silica_eV": -1.587, "slab_gap_eV": 1.495, "highest_filled_state_shares": {"O": 0.92, "Si": 0.01, "Hf": 0.03, "Ce": 0.04, "Al": 0.0}, "lowest_empty_state_shares": {"O": 0.03, "Si": 0.0, "Hf": 0.0, "Ce": 0.96, "Al": 0.0}, "threshold_shift_V": 0.002, "largest_force_left_eV_per_angstrom": 0.089, "dopants": {"Al": {"effective_coordination_number": 3.98, "oxygen_bond_angstrom": 1.759, "share_of_its_oxygens_on_Si": 0.38, "share_of_its_oxygens_on_Hf": 0.5}, "Ce": {"effective_coordination_number": 4.9, "oxygen_bond_angstrom": 2.225, "share_of_its_oxygens_on_Si": 0.24, "share_of_its_oxygens_on_Hf": 0.68}}, "Si_O_Si_bridges": 41, "oxygens_on_one_Si": 14, "O_O_bonds": 0}, "structure_from_the_learned_potentials": {"cell_angstrom": [10.5, 10.5, 29.0], "elements": "O O Si O O O O Si O O O Si O O O Si O Si Si O O O O O O O Si O Si Si O O O Si O O Si O Si O Si O O O O Si O O Si O Si O O O O Si O O Si O O Si Si O O Si Si O Si Si O O O Hf O Hf O Hf Hf Hf Hf Hf O O O O O Hf O O O O O O O Hf O Hf O Hf O Hf O O Hf O Hf O Hf O O O Hf O O O O Hf O O O O O Hf O Hf Hf O O O Hf O Hf O O O O Hf O Hf O O O O Ce Ce O Ce O O Al O O O O Ce Ce O O O O O O Al Ce O O", "tags": "01110110011110011111010011011001010100000110011000001100011110110000110111122212122222121112121122212221112212111122212212121121121111112222212111111111111111111111111", "positions_angstrom": [[8.967, 6.445, 8.14], [5.503, 9.436, 13.875], [0.216, 8.815, 15.424], [5.14, 6.731, 9.687], [9.405, 0.626, 8.026], [3.139, 5.913, 15.389], [9.224, 4.876, 10.288], [9.169, 3.607, 6.271], [5.308, 5.463, 5.312], [8.918, 1.778, 17.753], [5.826, 7.806, 11.9], [6.35, 6.827, 10.765], [5.727, 2.462, 13.444], [7.286, 8.563, 7.904], [1.901, 3.538, 7.553], [1.723, 9.594, 10.74], [8.705, 0.335, 10.554], [2.057, 4.358, 8.98], [9.729, 10.362, 9.394], [2.904, 9.454, 9.649], [4.008, 9.13, 7.393], [3.651, 4.712, 9.089], [6.119, 5.39, 7.745], [0.86, 5.498, 8.813], [3.569, 1.879, 11.047], [4.844, 10.111, 11.395], [3.455, 10.267, 8.388], [6.809, 5.376, 11.3], [4.81, 8.91, 12.473], [6.698, 5.622, 6.193], [3.082, 10.198, 5.231], [0.687, 0.108, 10.009], [2.336, 0.606, 7.564], [8.897, 0.094, 12.148], [7.866, 4.524, 5.846], [6.968, 7.212, 14.109], [9.377, 0.523, 6.399], [7.292, 7.122, 5.837], [1.704, 3.716, 5.95], [3.676, 7.601, 5.097], [1.979, 0.696, 5.969], [9.217, 8.249, 15.158], [3.562, 8.031, 13.005], [3.804, 6.419, 7.277], [4.608, 0.813, 8.911], [2.689, 3.024, 11.72], [7.57, 0.77, 12.905], [8.884, 2.026, 5.947], [8.414, 7.812, 8.814], [9.402, 3.874, 7.856], [4.685, 5.792, 8.468], [0.396, 0.261, 5.822], [1.85, 3.679, 10.468], [2.264, 10.318, 12.09], [2.661, 4.949, 5.387], [9.754, 5.168, 8.761], [0.123, 4.007, 5.589], [7.985, 3.186, 11.995], [6.844, 2.113, 12.305], [3.787, 3.242, 15.185], [7.69, 7.501, 10.194], [7.172, 8.71, 6.27], [8.295, 4.748, 11.632], [6.147, 1.795, 10.876], [8.358, 9.813, 5.901], [4.127, 9.036, 5.776], [3.829, 6.07, 5.694], [2.122, 2.226, 5.394], [4.734, 3.673, 13.924], [4.799, 0.987, 10.537], [5.762, 9.239, 5.604], [9.661, 8.781, 9.059], [5.549, 9.897, 18.194], [9.218, 5.667, 19.772], [3.174, 0.421, 14.884], [3.82, 9.48, 22.368], [0.319, 5.599, 23.848], [2.068, 1.644, 23.472], [1.482, 0.541, 13.694], [7.316, 4.236, 22.378], [5.394, 5.659, 19.688], [2.069, 6.896, 23.476], [9.059, 5.646, 21.896], [7.321, 8.044, 23.903], [9.056, 0.395, 21.885], [0.318, 8.042, 23.899], [5.858, 7.5, 19.05], [0.318, 4.233, 22.374], [7.311, 4.841, 20.05], [2.094, 9.333, 18.579], [7.25, 1.857, 19.72], [5.571, 8.366, 22.087], [0.188, 9.677, 20.301], [2.067, 5.645, 21.893], [0.383, 1.421, 19.269], [0.298, 1.312, 17.149], [7.316, 2.791, 23.901], [7.318, 9.482, 22.368], [9.065, 3.12, 22.084], [7.273, 8.514, 17.864], [9.067, 8.366, 22.084], [0.317, 9.481, 22.37], [7.313, 0.349, 23.842], [4.191, 8.49, 16.539], [7.578, 9.033, 14.196], [0.703, 8.107, 16.766], [9.064, 1.645, 23.47], [5.566, 3.119, 22.087], [3.993, 8.488, 18.563], [5.57, 5.648, 21.895], [0.609, 2.95, 16.169], [3.69, 4.013, 12.632], [2.017, 5.367, 19.79], [5.588, 4.989, 14.268], [3.82, 0.346, 23.841], [2.07, 3.116, 22.082], [0.318, 2.789, 23.894], [8.94, 0.604, 19.669], [5.565, 0.396, 21.883], [3.819, 8.04, 23.899], [3.474, 6.712, 19.277], [2.068, 8.366, 22.084], [0.577, 6.783, 19.642], [5.57, 6.895, 23.481], [3.799, 4.402, 20.262], [2.176, 0.52, 19.691], [5.566, 1.642, 23.471], [8.754, 7.398, 18.851], [1.823, 4.52, 17.966], [0.31, 0.348, 23.841], [5.626, 0.654, 19.779], [6.982, 6.965, 16.659], [0.142, 8.448, 18.653], [3.871, 1.709, 19.656], [9.344, 4.647, 18.06], [7.006, 9.757, 16.056], [7.315, 5.599, 23.858], [9.067, 6.896, 23.48], [3.815, 2.788, 23.901], [3.818, 4.232, 22.375], [2.065, 0.393, 21.888], [0.278, 4.38, 20.333], [3.818, 5.598, 23.85], [3.943, 9.696, 20.269], [4.907, 0.105, 15.856], [8.367, 5.81, 15.053], [0.289, 10.492, 15.599], [4.905, 6.878, 15.137], [5.358, 4.558, 18.02], [9.152, 9.783, 18.102], [1.822, 7.72, 12.805], [1.488, 6.029, 13.069], [5.486, 1.912, 17.337], [7.341, 9.796, 20.18], [10.188, 0.695, 12.849], [1.739, 4.606, 14.396], [3.703, 3.06, 17.633], [0.06, 5.451, 15.654], [8.685, 9.065, 12.555], [8.919, 5.354, 12.992], [1.139, 8.772, 14.082], [7.758, 3.935, 15.891], [2.329, 1.322, 17.654], [0.276, 4.45, 17.076], [7.378, 3.29, 17.784], [1.234, 8.16, 11.23], [1.732, 2.505, 12.944]]}, "structure_after_r2SCAN": {"cell_angstrom": [10.5, 10.5, 29.0], "elements": "O O Si O O O O Si O O O Si O O O Si O Si Si O O O O O O O Si O Si Si O O O Si O O Si O Si O Si O O O O Si O O Si O Si O O O O Si O O Si O O Si Si O O Si Si O Si Si O O O Hf O Hf O Hf Hf Hf Hf Hf O O O O O Hf O O O O O O O Hf O Hf O Hf O Hf O O Hf O Hf O Hf O O O Hf O O O O Hf O O O O O Hf O Hf Hf O O O Hf O Hf O O O O Hf O Hf O O O O Ce Ce O Ce O O Al O O O O Ce Ce O O O O O O Al Ce O O", "tags": "01110110011110011111010011011001010100000110011000001100011110110000110111122212122222121112121122212221112212111122212212121121121111112222212111111111111111111111111", "positions_angstrom": [[8.967, 6.445, 8.14], [5.362, 9.47, 13.819], [0.094, 8.876, 15.321], [5.118, 6.762, 9.667], [9.405, 0.626, 8.026], [3.011, 6.001, 15.226], [9.192, 4.868, 10.275], [9.169, 3.607, 6.271], [5.308, 5.463, 5.312], [8.733, 1.94, 17.631], [5.772, 7.887, 11.835], [6.32, 6.865, 10.744], [5.64, 2.535, 13.454], [7.286, 8.563, 7.904], [1.901, 3.538, 7.553], [1.658, 9.656, 10.698], [8.625, 0.387, 10.509], [2.053, 4.367, 8.964], [9.687, 10.382, 9.397], [2.863, 9.477, 9.643], [4.008, 9.13, 7.393], [3.648, 4.713, 9.093], [6.119, 5.39, 7.745], [0.86, 5.498, 8.813], [3.502, 1.915, 11.008], [4.796, 10.188, 11.37], [3.455, 10.267, 8.388], [6.763, 5.414, 11.298], [4.714, 8.955, 12.391], [6.698, 5.622, 6.193], [3.082, 10.198, 5.231], [0.64, 0.196, 9.993], [2.336, 0.606, 7.564], [8.813, 0.191, 12.103], [7.866, 4.524, 5.846], [6.884, 7.282, 13.989], [9.377, 0.523, 6.399], [7.292, 7.122, 5.837], [1.704, 3.716, 5.95], [3.676, 7.601, 5.097], [1.979, 0.696, 5.969], [9.07, 8.357, 15.104], [3.459, 8.061, 12.874], [3.804, 6.419, 7.277], [4.608, 0.813, 8.911], [2.637, 3.066, 11.681], [7.462, 0.822, 12.876], [8.884, 2.026, 5.947], [8.414, 7.812, 8.814], [9.402, 3.874, 7.856], [4.685, 5.792, 8.468], [0.396, 0.261, 5.822], [1.793, 3.699, 10.441], [2.194, 10.361, 12.06], [2.661, 4.949, 5.387], [9.754, 5.168, 8.761], [0.123, 4.007, 5.589], [7.931, 3.241, 12.03], [6.76, 2.196, 12.309], [3.678, 3.331, 15.134], [7.681, 7.508, 10.194], [7.172, 8.71, 6.27], [8.255, 4.789, 11.609], [6.073, 1.908, 10.875], [8.358, 9.813, 5.901], [4.127, 9.036, 5.776], [3.829, 6.07, 5.694], [2.122, 2.226, 5.394], [4.637, 3.768, 13.886], [4.758, 1.057, 10.516], [5.762, 9.239, 5.604], [9.643, 8.798, 9.084], [5.342, 10.052, 18.016], [9.02, 5.838, 19.592], [3.042, 0.558, 14.814], [3.614, 9.656, 22.179], [0.113, 5.774, 23.659], [1.862, 1.819, 23.282], [1.37, 0.616, 13.619], [7.11, 4.412, 22.189], [5.184, 5.832, 19.515], [1.863, 7.071, 23.287], [8.853, 5.822, 21.707], [7.115, 8.219, 23.713], [8.85, 0.571, 21.696], [0.112, 8.217, 23.709], [5.642, 7.675, 18.907], [0.112, 4.408, 22.184], [7.106, 5.01, 19.858], [1.892, 9.521, 18.392], [7.06, 2.023, 19.597], [5.365, 8.541, 21.898], [-0.003, 9.848, 20.122], [1.861, 5.821, 21.703], [0.192, 1.599, 19.118], [0.093, 1.418, 17.008], [7.11, 2.966, 23.711], [7.112, 9.657, 22.179], [8.859, 3.295, 21.895], [7.08, 8.68, 17.738], [8.862, 8.541, 21.895], [0.111, 9.656, 22.18], [7.107, 0.524, 23.653], [4.028, 8.647, 16.369], [7.464, 9.114, 14.096], [0.582, 8.147, 16.65], [8.858, 1.821, 23.281], [5.361, 3.295, 21.897], [3.78, 8.65, 18.381], [5.364, 5.823, 21.705], [0.375, 3.051, 16.006], [3.63, 4.07, 12.573], [1.805, 5.545, 19.608], [5.49, 5.084, 14.22], [3.614, 0.522, 23.652], [1.864, 3.292, 21.892], [0.113, 2.965, 23.704], [8.756, 0.769, 19.505], [5.36, 0.572, 21.693], [3.613, 8.216, 23.709], [3.263, 6.862, 19.039], [1.863, 8.542, 21.895], [0.366, 6.958, 19.515], [5.364, 7.07, 23.292], [3.584, 4.578, 20.068], [1.981, 0.689, 19.529], [5.36, 1.817, 23.282], [8.566, 7.569, 18.667], [1.622, 4.65, 17.796], [0.104, 0.524, 23.652], [5.423, 0.832, 19.588], [6.739, 7.136, 16.525], [-0.042, 8.605, 18.493], [3.665, 1.889, 19.516], [9.139, 4.829, 17.868], [6.878, 9.903, 15.932], [7.109, 5.775, 23.669], [8.861, 7.072, 23.291], [3.609, 2.964, 23.711], [3.612, 4.408, 22.186], [1.859, 0.569, 21.699], [0.07, 4.545, 20.139], [3.612, 5.774, 23.661], [3.744, 9.866, 20.08], [4.805, 0.262, 15.735], [8.222, 5.892, 14.963], [0.18, 10.551, 15.49], [4.777, 7.004, 15.029], [5.17, 4.71, 17.86], [9.013, 9.962, 17.915], [1.71, 7.764, 12.702], [1.406, 6.06, 12.88], [5.312, 2.039, 17.311], [7.146, 9.948, 19.961], [10.083, 0.846, 12.783], [1.573, 4.697, 14.28], [3.505, 3.225, 17.524], [-0.074, 5.567, 15.512], [8.648, 9.16, 12.52], [8.898, 5.425, 12.943], [1.017, 8.801, 13.985], [7.579, 4.028, 15.773], [2.122, 1.51, 17.514], [0.076, 4.546, 16.924], [7.17, 3.435, 17.688], [1.102, 8.242, 11.156], [1.672, 2.565, 12.902]]}, "run_times": ["melt and quench of 2 cells with the learned potential PET-MAD, 64 runs (167 atoms): 2,063 to 5,557 s each on 4 vCPUs (AMD EPYC, Intel Xeon).", "r²SCAN relaxation, 128 runs (167 atoms): 404 to 10,695 s each on 16 vCPUs (AMD EPYC, Intel Xeon).", "HSE06 single point, 3 runs (167 atoms): 471 to 1,102 s each on 16 vCPUs (AMD EPYC, Intel Xeon)."]}